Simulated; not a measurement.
{"formula": "La3Ir8In", "space_group": "R3m", "property": "orbital make-up of the electronic states", "method": {"name": "r²SCAN, with Löwdin's projections of the states", "program": "our DFT code", "known_error": "In our tests on 61 crystals, our DFT code and VASP agreed within 0.05 eV on a centre and 1 point on a share nine times in ten, but another choice of orbitals often changes a share by 10 to 60% of itself, and typically moves a centre by 0.1 eV, or by 0.3 for an early metal's d and 0.7 for a metal's p."}, "notes": ["Our DFT code projects the states on free atoms' orbitals, made orthogonal by Löwdin's method, and our own script averages over energy, so counts and shares are approximate.", "A shell's centre is the mean energy of the middle 80% of its filled states, over all its element's atoms, and its marks are the means around their 10% and 90% points. Its count includes its share of the bonds, so a formally empty shell has one too.", "Energies are from the Fermi level, and states are counted down to −12 eV, or −17 for La 5d, In 5s and In 5p. A shell may have gaps between its marks, so its centre is a mean and needn't be a level. Weight in a distant band can pull a mark far out, and the centre too.", "Densities of states are of both spins, and are converged to about 5%, except beside narrow peaks and in dips. Those at the Fermi level are averaged over about 0.1 eV, so beside a steep edge they take in its tail.", "The rest of the states lies in shells that aren't named, such as most elements' outer s, or in no orbital, as between the atoms. Most metals' empty p shells aren't projected on, so their neighbours' counts and shares take in part of that weight.", "The d shell of La is wide enough to take in part of the neighbours' states, so its weight in the filled states and at the Fermi level can be too high.", "The f shell of La is empty in the free atom, so its count is mixed in from other states, and its weight in the filled states and at the Fermi level depends much on the projection.", "These states are calculated without spin–orbit coupling, which would split In 5p and Ir 5d."], "values": {"filled_shells": {"La 5d": {"electrons_per_atom": 2.3, "centre_eV": -3.03, "lower_mark_eV": -5.9, "upper_mark_eV": -0.8}, "La 4f": {"electrons_per_atom": 0.3, "centre_eV": -1.88, "lower_mark_eV": -4.3, "upper_mark_eV": -0.4}, "Ir 5d": {"electrons_per_atom": 7.9, "centre_eV": -2.67, "lower_mark_eV": -5.0, "upper_mark_eV": -0.5}, "In 5s": {"electrons_per_atom": 1.2, "centre_eV": -5.8, "lower_mark_eV": -7.8, "upper_mark_eV": -0.8}, "In 5p": {"electrons_per_atom": 1.9, "centre_eV": -3.87, "lower_mark_eV": -8.6, "upper_mark_eV": -1.5}}, "states_at_the_fermi_level_per_eV_per_atom": 1.17, "mean_states_per_eV_per_atom_in_ranges_from_the_fermi_level": {"−1.5 to 0 eV": 1.22, "−0.3 to 0 eV": 1.32, "0 to 0.3 eV": 0.7, "0 to 1.5 eV": 0.56}, "shares_at_the_fermi_level_percent": {"Ir 5d": 79, "La 5d": 10, "In 5s": 3, "La 4f": 2, "In 5p": 1, "the rest": 5}, "states_at_the_fermi_level_per_eV_per_atom_of_its_element": {"La 5d": 0.46, "La 4f": 0.083, "Ir 5d": 1.39, "In 5s": 0.44, "In 5p": 0.17}}, "structure": {"cell": {"a": 5.409, "c": 26.493}, "sites": [["La", "3a", 0, 0, 0], ["La", "3a", 0, 0, 0.127], ["La", "3a", 0, 0, 0.5053], ["Ir", "3a", 0, 0, 0.3142], ["Ir", "3a", 0, 0, 0.8143], ["Ir", "9b", 0.166, 0.834, 0.8993], ["Ir", "9b", 0.1681, 0.8319, 0.3965], ["In", "3a", 0, 0, 0.6287]], "relaxed_in": "r²SCAN", "starting_structure": "a calculated one from the Alexandria database"}, "ground_state": {"method": "r²SCAN", "program": "our DFT code", "energy_above_hull_meV_per_atom": 53, "magnetic_order": "none"}, "notes_on_the_results": {"notes": ["Within 1.5 eV of the Fermi level the density of states, per eV and atom and averaged over about 0.1 eV, is highest (2.03) at −0.85 eV. It stays above half of that from −1.28 to −0.58 eV. Within 1.5 eV of the Fermi level it is lowest (0.26) at the upper end of that range."]}, "run_times": {"this_property": ["Our DFT code, r²SCAN single point with density of states (12 atoms, 8×8×8 k-mesh, 14×14×14 k-mesh for the density of states): 65 s on 16 vCPUs (AMD EPYC)."]}}